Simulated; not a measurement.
{"formula": "Zr4InC3", "space_group": "P6_3/mmc", "property": "optical response and colour of a metal", "method": {"name": "r²SCAN", "program": "dft", "known_error": "In our tests on 21 metals, its reflectance near 633 nm missed the measured one by 4 percentage points in the median, but by 19 to 28 in copper, TiN and AuAl₂, and in an earlier test by 38 in VN."}, "notes": ["The spectrum is that of independent particles, without local fields or spin–orbit coupling. The free electrons' damping isn't calculated, but taken as 0.1 eV. The transitions between bands are smeared by 0.1 eV, and their lifetimes, which would smooth peaks and dips, are left out.", "A reflectance is a flat surface's at normal incidence, and the colour is that of its mirror reflection in daylight. They and ε are means over polarisations. The film is free-standing and has that mean ε, and the sunlight is AM1.5G. The sphere is far smaller than the wavelength, and a value for a range is a mean over photon energy.", "The lowest plasmon is taken as the first energy at which ε₁ rises through zero with an ε₂ under 2, or under 5 if that zero is sharp. The strongest peak of energy loss can lie far higher. Over 8 eV ε₁ often grazes zero, so the plasmon can be many eV wide, and another zero could have counted. Its energy hasn't been tested against measurement."], "structure": {"cell": {"a": 3.361, "c": 25.765}, "sites": [["Zr", "4e", 0, 0, 0.1522], ["Zr", "4f", "1/3", "2/3", 0.0505], ["In", "2c", "1/3", "2/3", 0.25], ["C", "2a", 0, 0, 0], ["C", "4f", "1/3", "2/3", 0.608]], "relaxed_in": "r²SCAN", "starting_structure": "a calculated one from the Open Quantum Materials Database"}, "values": {"unscreened_plasma_energy_of_free_electrons_eV": 3.09, "least_unscreened_plasma_energy_over_polarisations_eV": 1.64, "polarisation_of_plasmon_and_onset": "across c", "lowest_plasmon_eV": 15.85, "interband_onset_eV": null, "reflectance_percent": {"450 nm": 43, "550 nm": 48, "633 nm": 50, "650 nm": 50}, "permittivity_at_633_nm": {"ε1": 4.5, "ε2": 19}, "interband_ε2": {"0.5 eV": 36, "0.75 eV": 28, "1 eV": 20, "1.25 eV": 21, "1.5 eV": 21, "2 eV": 19, "3 eV": 13, "5 eV": 9.3}, "colour_CIELAB": {"L*": 75, "a*": 0, "b*": 5, "C*": 5}, "sunlight_absorbed_by_an_opaque_piece_percent": 49, "daylight_through_a_10_nm_film_percent": 26, "width_of_hyperbolic_range_eV": 0.0, "absorption_of_a_small_sphere_in_water_um2_per_um3": {"400 to 700 nm": 15, "700 to 1350 nm": 5.4}, "mean_interband_ε2_from_800_to_2500_nm": 24}, "ground_state": {"method": "r²SCAN", "program": "dft", "energy_above_hull_meV_per_atom": 0, "magnetic_order": "none"}, "notes_on_the_results": {"notes": ["The free electrons' plasma energy is 3.09 eV (3.6 across c and 1.6 along c). The plasmon is given for light polarised across c, where the crystal conducts best. That polarisation's ε₁ first rises through zero at 0.99 eV, but with an ε₂ of 19 that is too damped to count as a plasmon. The lowest zero that is sharp, or has little loss, is the plasmon at 15.85 eV.", "For light polarised across c, the ε₂ of the transitions between bands is already over 1 at 0.3 eV, the lowest energy that is looked at, so no onset is given. A clear window, in which it stays under 1 just above the plasmon, is looked for only where the plasmon lies under 5 eV.", "The absorption of a small sphere of it in water has no strong, clear peak between 0.5 and 5 eV, but rises to 50 μm² per μm³ by 5 eV. The sphere's plasmon needs ε₁ near −3.5 and a small ε₂.", "From 0.3 eV, the lowest energy that is looked at, to 0.99 eV, ε₁ is negative for one polarisation and positive for another, and that is the widest of several such stretches. But to count as hyperbolic it has to be larger in size than ε₂ in both, and no such range is 0.05 eV wide. Within that stretch it comes nearest at 0.46 eV, where ε is −34 + 52i across c and 22 + 34i along c."]}, "run_times": {"this_property": ["r²SCAN single point with independent-particle optics (16 atoms, 338 k-points, 116 empty bands, k·p interpolation between the k-points): 53 min on 4 vCPUs (AMD EPYC)."]}}